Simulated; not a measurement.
{"formula": "Sc5Ru4Cu", "space_group": "P4/mmm", "property": "relaxed structure and formation energy", "method": {"name": "r²SCAN", "program": "dft", "known_error": "On alloys and other crystals with few anions or none in our tests, it missed measured formation enthalpies by 0.05 eV per atom and volumes by 1.5% on average. Its competing phases and elements may have used any of our builds. Put on one zero, their energies agreed within 0.13 meV per atom in nine of ten, but about one magnetic run in fifty ended in another state."}, "notes": ["A learned potential took the relaxation's first steps, and DFT finished it. No distortion of lower symmetry was looked for, except any that an order of spins or orbitals brings, so the crystal may be unstable against one.", "The hull is built from a list of measured and predicted phases of these elements, in the same method. Most of those were relaxed by a learned potential and then loosely by DFT, which in a few left the potential's cell as it was.", "In our tests the cohesive energies of 22 transition metals missed by 0.4 eV per atom on average, and a compound carries its elements' errors in proportion.", "The states at the Fermi level are averaged over about 0.1 eV.", "A label such as Sc1 counts that element's sites, in the structure's order.", "The formation energy is relative to hcp Sc (ferromagnetic in r²SCAN, unlike the real metal; the moments lower that metal by about 40 meV per Sc atom), hcp Ru and fcc Cu.", "Our list of phases has no other structure of this formula, so none was compared."], "structure": {"cell": {"a": 3.217, "c": 15.88}, "sites": [["Sc", "1a", 0, 0, 0], ["Sc", "2g", 0, 0, 0.1985], ["Sc", "2g", 0, 0, 0.3945], ["Ru", "2h", 0.5, 0.5, 0.1008], ["Ru", "2h", 0.5, 0.5, 0.304], ["Cu", "1d", 0.5, 0.5, 0.5]], "relaxed_in": "r²SCAN", "before_relaxation": {"source": "a calculated one from the Alexandria database", "space_group": "P4/mmm", "cell": {"a": 3.24, "c": 15.997}, "sites": [["Sc", "1a", 0, 0, 0], ["Sc", "2g", 0, 0, 0.1972], ["Sc", "2g", 0, 0, 0.3938], ["Ru", "2h", 0.5, 0.5, 0.1007], ["Ru", "2h", 0.5, 0.5, 0.304], ["Cu", "1d", 0.5, 0.5, 0.5]]}}, "values": {"formation_energy_eV_per_atom": -0.548, "energy_above_hull_meV_per_atom": 14, "cohesive_energy_eV_per_atom": 5.47, "band_gap_eV": 0.0, "states_at_fermi_level_per_eV_per_atom": 0.52, "unenhanced_sommerfeld_coefficient_mJ_per_K2_per_mol_of_atoms": 1.22, "density_g_per_cm3": 7.0, "volume_Å3_per_atom": 16.43, "magnetic_order": "none", "dimensions_of_bonding": 3, "is_polar": false, "nearest_neighbours_Å": {"Sc–Ru": 2.69, "Sc–Cu": 2.83}, "neighbours": {"Sc1": "8 Ru at 2.78 Å and 6 Sc (2 at 3.15 and 4 at 3.22 Å)", "Sc2": "8 Ru (4 at 2.75 and 4 at 2.83 Å) and 6 Sc (1 at 3.11, 1 at 3.15 and 4 at 3.22 Å)", "Sc3": "4 Ru at 2.69 Å, 4 Cu at 2.83 Å and 6 Sc (1 at 3.11, 4 at 3.22 and 1 at 3.35 Å)", "Ru1": "8 Sc (4 at 2.75 and 4 at 2.78 Å) and 6 Ru (1 at 3.20, 4 at 3.22 and 1 at 3.23 Å)", "Ru2": "8 Sc (4 at 2.69 and 4 at 2.83 Å), 1 Cu at 3.11 Å and 5 Ru (4 at 3.22 and 1 at 3.23 Å)", "Cu": "8 Sc at 2.83 Å, 2 Ru at 3.11 Å and 4 Cu at 3.22 Å"}, "lowest_mixture_of_other_formulas": [{"formula": "Sc6Ru5Cu", "space_group": "Immm", "share_of_atoms": 0.6, "formation_energy_eV_per_atom": -0.565, "structure_is_from": "Alexandria"}, {"formula": "Sc4Ru3Cu", "space_group": "P4/mmm", "share_of_atoms": 0.4, "formation_energy_eV_per_atom": -0.557, "structure_is_from": "Alexandria"}], "energy_above_that_mixture_meV_per_atom": 14}, "notes_on_the_results": {"notes": ["The relaxed crystal is itself among the listed phases, one from Alexandria.", "No lower state came from starting with parallel spins."]}, "run_times": {"relaxation_and_ground_state": ["The learned potential PET-MAD, first guess at the structure, which DFT may not use (10 atoms): 16 s on 4 vCPUs (AMD EPYC).", "r²SCAN single point, 5 runs (10 atoms): from 9 s (256 k-points, light settings) to 18 s (256 k-points, spin-polarised, light settings) on 4 vCPUs (AMD EPYC), summing to 77 s.", "r²SCAN relaxation (10 atoms, 256 k-points, 4 steps): 7 s on 16 vCPUs (AMD EPYC).", "r²SCAN single point with band energies (10 atoms, 288 k-points, bands at 145 k-points): 12 s on 16 vCPUs (AMD EPYC).", "Together these used 11 vCPU-minutes."]}}